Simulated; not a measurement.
{"formula": "TaRuPd2", "space_group": "P4/mmm", "property": "relaxed structure and formation energy", "method": {"name": "r²SCAN", "program": "dft", "known_error": "On alloys and other crystals with few anions or none in our tests, it missed measured formation enthalpies by 0.05 eV per atom and volumes by 1.5% on average. Its competing phases and elements may have used any of our builds. Put on one zero, their energies agreed within 0.13 meV per atom in nine of ten, but about one magnetic run in fifty ended in another state."}, "notes": ["A learned potential took the relaxation's first steps, and DFT finished it. No distortion of lower symmetry was looked for, except any that an order of spins or orbitals brings, so the crystal may be unstable against one.", "The values with spin–orbit coupling rest on a further run, with no atom moved. All the others leave it out.", "The hull is built from a list of measured and predicted phases of these elements, in the same method. Most of those were relaxed by a learned potential and then loosely by DFT, which in a few left the potential's cell as it was.", "In our tests the cohesive energies of 22 transition metals missed by 0.4 eV per atom on average, and a compound carries its elements' errors in proportion.", "The states at the Fermi level are averaged over about 0.1 eV.", "The formation energy is relative to bcc Ta, hcp Ru and fcc Pd (ferromagnetic in r²SCAN, unlike the real metal; the moments lower that metal by about 10 meV per Pd atom).", "Our list of phases has no other structure of this formula, so none was compared."], "structure": {"cell": {"a": 3.828, "c": 4.065}, "sites": [["Ta", "1a", 0, 0, 0], ["Ru", "1c", 0.5, 0.5, 0], ["Pd", "2e", 0, 0.5, 0.5]], "relaxed_in": "r²SCAN", "before_relaxation": {"source": "a calculated one, made by putting other elements into a structure from the Materials Project or the Crystallography Open Database and relaxing it with the learned potential PET-OMat", "space_group": "P4/mmm", "cell": {"a": 3.853, "c": 4.105}, "sites": [["Ta", "1a", 0, 0, 0], ["Ru", "1c", 0.5, 0.5, 0], ["Pd", "2e", 0, 0.5, 0.5]]}}, "values": {"formation_energy_eV_per_atom": -0.353, "energy_above_hull_meV_per_atom": 57, "cohesive_energy_eV_per_atom": 5.97, "band_gap_eV": 0.0, "states_at_fermi_level_per_eV_per_atom": 0.77, "unenhanced_sommerfeld_coefficient_mJ_per_K2_per_mol_of_atoms": 1.83, "density_g_per_cm3": 13.8, "volume_Å3_per_atom": 14.89, "magnetic_order": "none", "formation_energy_with_spin_orbit_eV_per_atom": -0.354, "band_gap_with_spin_orbit_eV": 0.0, "states_at_fermi_level_with_spin_orbit_per_eV_per_atom": 0.78, "dimensions_of_bonding": 3, "is_polar": false, "nearest_neighbours_Å": {"Pd–Pd": 2.71, "Ta–Ru": 2.71}, "neighbours": {"Ta": "4 Ru at 2.71 Å and 8 Pd at 2.79 Å [cuboctahedron]", "Ru": "4 Ta at 2.71 Å and 8 Pd at 2.79 Å [cuboctahedron]", "Pd": "4 Pd at 2.71 Å, 4 Ta at 2.79 Å and 4 Ru at 2.79 Å [cuboctahedron]"}, "shortest_distances_of_other_pairs_Å": {"Ta–Ta": 3.83, "Ru–Ru": 3.83}, "lowest_mixture_of_other_formulas": [{"formula": "TaPd3", "space_group": "I4/mmm", "share_of_atoms": 0.667, "formation_energy_eV_per_atom": -0.481, "structure_is_from": "the Materials Project"}, {"formula": "Ta3Ru5", "space_group": "Pbam", "share_of_atoms": 0.222, "formation_energy_eV_per_atom": -0.401, "structure_is_by_analogy": true}, {"formula": "Ru", "share_of_atoms": 0.111}], "energy_above_that_mixture_meV_per_atom": 57}, "notes_on_the_results": {"notes": ["No lower state came from starting with parallel or opposed spins."]}, "run_times": {"relaxation_and_ground_state": ["The learned potential PET-MAD, first guess at the structure, which DFT may not use (4 atoms): 13 s on 4 vCPUs (Intel Xeon).", "r²SCAN single point, 11 runs: from 3 s (4 atoms, 150 k-points, spin-polarised) to 22 s (8 atoms, 300 k-points, spin-polarised, light settings) on 4 vCPUs, summing to 1.9 min.", "r²SCAN relaxation, 2 runs (4 atoms, 5 steps): 18 s (588 k-points) and 26 s (3,528 k-points) on 4 vCPUs.", "r²SCAN single point with band energies (4 atoms, 700 k-points, bands at 307 k-points): 6 s on 4 vCPUs (Intel Xeon 6975P-C).", "r²SCAN single point with density of states (4 atoms, 2,662 k-points): 11 s on 4 vCPUs (Intel Xeon 6975P-C).", "r²SCAN+SOC single point with density of states (4 atoms, 2,662 k-points): 30 s on 4 vCPUs (Intel Xeon 6975P-C).", "Together these used 14 vCPU-minutes."]}}